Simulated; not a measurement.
{"material": "amorphous Sr₀.₈In₀.₂O₁.₁ on 4H-SiC", "family": "amorphous insulators on GaN and silicon carbide", "design": {"channel": "4H-SiC", "host": "Sr", "guest": "In", "share": 0.2, "nitrogen": 0}, "what": "one periodic stack of amorphous Sr₀.₈In₀.₂O₁.₁ and 4H-SiC(0001), with two interfaces", "formula": "In10Sr40C120H24O67Si120", "method": "Quenched from the melt with the learned potential PET-MAD, and partly relaxed in r²SCAN with the channel's inner planes held. The barriers use this stack's line-up, HSE06 edges for the channel, and dielectric-dependent PBE0 edges for the vibrating glass. The channel is two mirrored halves, whose backs are capped with hydrogen and face each other across a gap.", "check_against_measurements": {"summary": "Barriers for holes were compared with 18 photoemission values from three groups, mostly of simple oxides on GaN. A change of insulator within one group's values was 0.63 eV off, against 1.03 eV for predicting no change, but among the metal oxides alone it was hardly better than predicting no change. Barriers for electrons failed the same check (1.6 eV off, no better than no change), and oxynitrides, the interface's own dipole and the other properties are unchecked.", "properties": {"barrier for holes": {"bar": "missed, with an error in a change of 0.63 eV, where 0.5 was allowed and predicting no change gives 1.03", "least_change_taken_as_resolved": "0.65 eV"}}, "failed": {"barrier for electrons": "an error in a change of 1.63 eV, against a bar of 0.50 and 1.60 for predicting no change"}}, "known_limit": "Against 12 measured cases on GaN and SiC, ten of this method's conduction edges were within about 0.8 eV, as often high as low. MgO's was about 3 eV too low, and that of an oxide of Al and Ti 1.5 eV too high. So a change in the barrier for electrons between insulators was no better than predicting none.", "caveats": ["By our own rule, a cell is partly crystallised if its cations' strongest Bragg peak is over half a perfect crystal's. Glassy ones have 0.15 to 0.4 of it, and some lie between.", "The hybrid's gaps of these glasses can miss those of real films by about 2 eV either way. Silica's is 9.9 eV against a measured 8.9 (Afanas'ev and Stesmans, 2000), and MgO's barriers on GaN are 2.3 eV for holes and 0.1 for electrons, against a measured 1.2 and 2.8 (Supardan and colleagues, 2019)."], "quench_ps": 13.8, "partly_crystallised": false, "strongest_bragg_peak_of_the_cations": 0.251, "barriers_ev": {"electrons": -0.422, "holes": 1.45}, "r2scan_gap_at_one_k_point_ev": 1.738, "largest_force_left_ev_angstrom": 0.104, "structure_from_learned_potential": {"lattice_angstrom": [[9.228, 5.328, 0.0], [-9.228, 5.328, 0.0], [0.0, 0.0, 52.668]], "sites_fractional": [["Si", 0.0073, 0.5025, 0.5215], ["Si", 0.1643, 0.8367, 0.5199], ["Si", 0.0018, 0.0054, 0.5205], ["Si", 0.1728, 0.3401, 0.5205], ["Si", 0.3371, 0.672, 0.5219], ["Si", 0.3344, 0.1688, 0.5124], ["Si", 0.5019, 0.5041, 0.5215], ["Si", 0.6678, 0.841, 0.5218], ["Si", 0.5017, 0.0058, 0.5216], ["Si", 0.6744, 0.3361, 0.5216], ["Si", 0.8352, 0.6729, 0.5207], ["Si", 0.839, 0.1709, 0.5205], ["C", 0.1693, 0.6712, 0.5089], ["C", 0.3339, 0.001, 0.5078], ["C", 0.1683, 0.1711, 0.5078], ["C", 0.3373, 0.5048, 0.5086], ["C", 0.5013, 0.8391, 0.509], ["C", 0.5044, 0.3364, 0.509], ["C", 0.6675, 0.6706, 0.5092], ["C", 0.8359, 0.0035, 0.5084], ["C", 0.6701, 0.1696, 0.5088], ["C", 0.838, 0.5049, 0.5095], ["C", 0.9998, 0.8377, 0.5081], ["C", 0.005, 0.3367, 0.5083], ["Si", 0.1669, 0.6669, 0.473], ["Si", 0.3336, 0.999, 0.4717], ["Si", 0.1658, 0.1673, 0.4717], ["Si", 0.3341, 0.5017, 0.4729], ["Si", 0.5004, 0.8343, 0.4732], ["Si", 0.5017, 0.3348, 0.4721], ["Si", 0.6665, 0.6678, 0.4731], ["Si", 0.833, 1.0, 0.4728], ["Si", 0.6676, 0.1669, 0.473], ["Si", 0.8346, 0.5008, 0.4732], ["Si", 0.999, 0.8333, 0.4725], ["Si", 0.0008, 0.3343, 0.4727], ["C", 0.1667, 0.5, 0.4607], ["C", 0.3333, 0.8333, 0.4607], ["C", 0.1667, 1.0, 0.4607], ["C", 0.3333, 0.3333, 0.4607], ["C", 0.5, 0.6667, 0.4607], ["C", 0.5, 0.1667, 0.4607], ["C", 0.6667, 0.5, 0.4607], ["C", 0.8333, 0.8333, 0.4607], ["C", 0.6667, 1.0, 0.4607], ["C", 0.8333, 0.3333, 0.4607], ["C", 0.0, 0.6667, 0.4607], ["C", 0.0, 0.1667, 0.4607], ["Si", 0.1667, 0.5, 0.4247], ["Si", 0.3333, 0.8333, 0.4247], ["Si", 0.1667, 1.0, 0.4247], ["Si", 0.3333, 0.3333, 0.4247], ["Si", 0.5, 0.6667, 0.4247], ["Si", 0.5, 0.1667, 0.4247], ["Si", 0.6667, 0.5, 0.4247], ["Si", 0.8333, 0.8333, 0.4247], ["Si", 0.6667, 1.0, 0.4247], ["Si", 0.8333, 0.3333, 0.4247], ["Si", 0.0, 0.6667, 0.4247], ["Si", 0.0, 0.1667, 0.4247], ["C", 0.1667, 0.6667, 0.4127], ["C", 0.3333, 0.0, 0.4127], ["C", 0.1667, 0.1667, 0.4127], ["C", 0.3333, 0.5, 0.4127], ["C", 0.5, 0.8333, 0.4127], ["C", 0.5, 0.3333, 0.4127], ["C", 0.6667, 0.6667, 0.4127], ["C", 0.8333, 0.0, 0.4127], ["C", 0.6667, 0.1667, 0.4127], ["C", 0.8333, 0.5, 0.4127], ["C", 0.0, 0.8333, 0.4127], ["C", 0.0, 0.3333, 0.4127], ["Si", 0.1667, 0.6667, 0.3769], ["Si", 0.3333, 0.0, 0.3769], ["Si", 0.1667, 0.1667, 0.3769], ["Si", 0.3333, 0.5, 0.3769], ["Si", 0.5, 0.8333, 0.3769], ["Si", 0.5, 0.3333, 0.3769], ["Si", 0.6667, 0.6667, 0.3769], ["Si", 0.8333, 0.0, 0.3769], ["Si", 0.6667, 0.1667, 0.3769], ["Si", 0.8333, 0.5, 0.3769], ["Si", 0.0, 0.8333, 0.3769], ["Si", 0.0, 0.3333, 0.3769], ["C", 1.0, 0.5, 0.3651], ["C", 0.1667, 0.8333, 0.3651], ["C", 0.0, 0.0, 0.3651], ["C", 0.1667, 0.3333, 0.3651], ["C", 0.3333, 0.6667, 0.3651], ["C", 0.3333, 0.1667, 0.3651], ["C", 0.5, 0.5, 0.3651], ["C", 0.6667, 0.8333, 0.3651], ["C", 0.5, 1.0, 0.3651], ["C", 0.6667, 0.3333, 0.3651], ["C", 0.8333, 0.6667, 0.3651], ["C", 0.8333, 0.1667, 0.3651], ["Si", 1.0, 0.5, 0.3291], ["Si", 0.1667, 0.8333, 0.3291], ["Si", 0.0, 0.0, 0.3291], ["Si", 0.1667, 0.3333, 0.3291], ["Si", 0.3333, 0.6667, 0.3291], ["Si", 0.3333, 0.1667, 0.3291], ["Si", 0.5, 0.5, 0.3291], ["Si", 0.6667, 0.8333, 0.3291], ["Si", 0.5, 1.0, 0.3291], ["Si", 0.6667, 0.3333, 0.3291], ["Si", 0.8333, 0.6667, 0.3291], ["Si", 0.8333, 0.1667, 0.3291], ["C", 0.1667, 0.6667, 0.3171], ["C", 0.3333, 0.0, 0.3171], ["C", 0.1667, 0.1667, 0.3171], ["C", 0.3333, 0.5, 0.3171], ["C", 0.5, 0.8333, 0.3171], ["C", 0.5, 0.3333, 0.3171], ["C", 0.6667, 0.6667, 0.3171], ["C", 0.8333, 0.0, 0.3171], ["C", 0.6667, 0.1667, 0.3171], ["C", 0.8333, 0.5, 0.3171], ["C", 0.0, 0.8333, 0.3171], ["C", 0.0, 0.3333, 0.3171], ["H", 0.1667, 0.6667, 0.2968], ["H", 0.3333, 0.0, 0.2968], ["H", 0.1667, 0.1667, 0.2968], ["H", 0.3333, 0.5, 0.2968], ["H", 0.5, 0.8333, 0.2968], ["H", 0.5, 0.3333, 0.2968], ["H", 0.6667, 0.6667, 0.2968], ["H", 0.8333, 0.0, 0.2968], ["H", 0.6667, 0.1667, 0.2968], ["H", 0.8333, 0.5, 0.2968], ["H", 0.0, 0.8333, 0.2968], ["H", 0.0, 0.3333, 0.2968], ["Si", 0.9963, 0.497, 0.999], ["Si", 0.1627, 0.8299, 0.0076], ["Si", 0.0054, 0.9993, 0.9983], ["Si", 0.1635, 0.3333, 0.9999], ["Si", 0.3348, 0.6663, 0.9993], ["Si", 0.3332, 0.1699, 0.0068], ["Si", 0.4998, 0.5006, 0.9993], ["Si", 0.6695, 0.8352, 0.9957], ["Si", 0.4999, 0.997, 0.9984], ["Si", 0.6667, 0.3324, 0.9987], ["Si", 0.8347, 0.6663, 0.9986], ["Si", 0.8323, 0.1671, 0.9986], ["C", 0.1665, 0.6652, 0.012], ["C", 0.3326, 0.9997, 0.0115], ["C", 0.1658, 0.1666, 0.0126], ["C", 0.3325, 0.4997, 0.0118], ["C", 0.5012, 0.8333, 0.0108], ["C", 0.5013, 0.334, 0.0124], ["C", 0.668, 0.668, 0.0107], ["C", 0.8372, 0.0002, 0.0102], ["C", 0.6633, 0.1643, 0.0113], ["C", 0.8319, 0.4993, 0.0116], ["C", 0.9986, 0.8327, 0.0126], ["C", 0.9982, 0.3334, 0.0121], ["Si", 0.1663, 0.6651, 0.0484], ["Si", 0.3344, 0.0003, 0.0489], ["Si", 0.1656, 0.1671, 0.0485], ["Si", 0.3337, 0.5007, 0.0474], ["Si", 0.502, 0.8336, 0.0469], ["Si", 0.501, 0.3345, 0.0484], ["Si", 0.6668, 0.6676, 0.0467], ["Si", 0.8335, 0.9996, 0.0465], ["Si", 0.6669, 0.1661, 0.0471], ["Si", 0.8326, 0.4992, 0.0473], ["Si", 0.998, 0.8328, 0.0485], ["Si", 0.9989, 0.3332, 0.0475], ["C", 0.1667, 0.5, 0.0597], ["C", 0.3333, 0.8333, 0.0597], ["C", 0.1667, 1.0, 0.0597], ["C", 0.3333, 0.3333, 0.0597], ["C", 0.5, 0.6667, 0.0597], ["C", 0.5, 0.1667, 0.0597], ["C", 0.6667, 0.5, 0.0597], ["C", 0.8333, 0.8333, 0.0597], ["C", 0.6667, 1.0, 0.0597], ["C", 0.8333, 0.3333, 0.0597], ["C", 0.0, 0.6667, 0.0597], ["C", 0.0, 0.1667, 0.0597], ["Si", 0.1667, 0.5, 0.0956], ["Si", 0.3333, 0.8333, 0.0956], ["Si", 0.1667, 1.0, 0.0956], ["Si", 0.3333, 0.3333, 0.0956], ["Si", 0.5, 0.6667, 0.0956], ["Si", 0.5, 0.1667, 0.0956], ["Si", 0.6667, 0.5, 0.0956], ["Si", 0.8333, 0.8333, 0.0956], ["Si", 0.6667, 1.0, 0.0956], ["Si", 0.8333, 0.3333, 0.0956], ["Si", 0.0, 0.6667, 0.0956], ["Si", 0.0, 0.1667, 0.0956], ["C", 0.1667, 0.6667, 0.1076], ["C", 0.3333, 0.0, 0.1076], ["C", 0.1667, 0.1667, 0.1076], ["C", 0.3333, 0.5, 0.1076], ["C", 0.5, 0.8333, 0.1076], ["C", 0.5, 0.3333, 0.1076], ["C", 0.6667, 0.6667, 0.1076], ["C", 0.8333, 0.0, 0.1076], ["C", 0.6667, 0.1667, 0.1076], ["C", 0.8333, 0.5, 0.1076], ["C", 0.0, 0.8333, 0.1076], ["C", 0.0, 0.3333, 0.1076], ["Si", 0.1667, 0.6667, 0.1434], ["Si", 0.3333, 0.0, 0.1434], ["Si", 0.1667, 0.1667, 0.1434], ["Si", 0.3333, 0.5, 0.1434], ["Si", 0.5, 0.8333, 0.1434], ["Si", 0.5, 0.3333, 0.1434], ["Si", 0.6667, 0.6667, 0.1434], ["Si", 0.8333, 0.0, 0.1434], ["Si", 0.6667, 0.1667, 0.1434], ["Si", 0.8333, 0.5, 0.1434], ["Si", 0.0, 0.8333, 0.1434], ["Si", 0.0, 0.3333, 0.1434], ["C", 1.0, 0.5, 0.1553], ["C", 0.1667, 0.8333, 0.1553], ["C", 0.0, 0.0, 0.1553], ["C", 0.1667, 0.3333, 0.1553], ["C", 0.3333, 0.6667, 0.1553], ["C", 0.3333, 0.1667, 0.1553], ["C", 0.5, 0.5, 0.1553], ["C", 0.6667, 0.8333, 0.1553], ["C", 0.5, 1.0, 0.1553], ["C", 0.6667, 0.3333, 0.1553], ["C", 0.8333, 0.6667, 0.1553], ["C", 0.8333, 0.1667, 0.1553], ["Si", 1.0, 0.5, 0.1912], ["Si", 0.1667, 0.8333, 0.1912], ["Si", 0.0, 0.0, 0.1912], ["Si", 0.1667, 0.3333, 0.1912], ["Si", 0.3333, 0.6667, 0.1912], ["Si", 0.3333, 0.1667, 0.1912], ["Si", 0.5, 0.5, 0.1912], ["Si", 0.6667, 0.8333, 0.1912], ["Si", 0.5, 1.0, 0.1912], ["Si", 0.6667, 0.3333, 0.1912], ["Si", 0.8333, 0.6667, 0.1912], ["Si", 0.8333, 0.1667, 0.1912], ["C", 0.1667, 0.6667, 0.2032], ["C", 0.3333, 0.0, 0.2032], ["C", 0.1667, 0.1667, 0.2032], ["C", 0.3333, 0.5, 0.2032], ["C", 0.5, 0.8333, 0.2032], ["C", 0.5, 0.3333, 0.2032], ["C", 0.6667, 0.6667, 0.2032], ["C", 0.8333, 0.0, 0.2032], ["C", 0.6667, 0.1667, 0.2032], ["C", 0.8333, 0.5, 0.2032], ["C", 0.0, 0.8333, 0.2032], ["C", 0.0, 0.3333, 0.2032], ["H", 0.1667, 0.6667, 0.2235], ["H", 0.3333, 0.0, 0.2235], ["H", 0.1667, 0.1667, 0.2235], ["H", 0.3333, 0.5, 0.2235], ["H", 0.5, 0.8333, 0.2235], ["H", 0.5, 0.3333, 0.2235], ["H", 0.6667, 0.6667, 0.2235], ["H", 0.8333, 0.0, 0.2235], ["H", 0.6667, 0.1667, 0.2235], ["H", 0.8333, 0.5, 0.2235], ["H", 0.0, 0.8333, 0.2235], ["H", 0.0, 0.3333, 0.2235], ["O", 0.1453, 0.3202, 0.6082], ["O", 0.9933, 0.0636, 0.7372], ["Sr", 0.307, 0.8292, 0.5814], ["O", 0.6143, 0.8428, 0.8672], ["Sr", 0.3427, 0.7236, 0.8857], ["O", 0.6687, 0.8532, 0.5522], ["O", 0.5504, 0.0377, 0.8236], ["In", 0.0327, 0.3216, 0.6922], ["O", 0.6736, 0.3363, 0.5522], ["O", 0.5748, 0.2586, 0.7229], ["Sr", 0.6719, 0.2193, 0.6858], ["O", 0.6788, 0.0573, 0.6282], ["O", 0.1116, 0.3893, 0.9136], ["O", 0.1808, 0.3358, 0.5513], ["Sr", 0.6407, 0.0783, 0.8714], ["O", 0.3712, 0.6994, 0.6121], ["O", 0.9937, 0.8713, 0.7877], ["Sr", 0.331, 0.2361, 0.6352], ["O", 0.8258, 0.173, 0.9684], ["In", 0.4231, 0.2963, 0.7724], ["Sr", 0.3426, 0.5079, 0.5836], ["O", 0.9979, 0.4218, 0.7236], ["O", 0.485, 0.9668, 0.9101], ["Sr", 0.1348, 0.6549, 0.7511], ["Sr", 0.1808, 0.0587, 0.8118], ["O", 0.8515, 0.4962, 0.9142], ["In", 0.3935, 0.7211, 0.6918], ["O", 0.7476, 0.7712, 0.7468], ["O", 0.5505, 0.3363, 0.6631], ["Sr", 0.8552, 0.5124, 0.5798], ["O", 0.8028, 0.1246, 0.9079], ["O", 0.8594, 0.6842, 0.9684], ["O", 0.0955, 0.8269, 0.7225], ["O", 0.6221, 0.3623, 0.7872], ["Sr", 0.9201, 0.1249, 0.637], ["O", 0.0004, 0.5081, 0.969], ["O", 0.9363, 0.9213, 0.9039], ["Sr", 0.8115, 0.9837, 0.7829], ["O", 0.8739, 0.2941, 0.8534], ["O", 0.8793, 0.8737, 0.6041], ["Sr", 0.1206, 0.5258, 0.6313], ["O", 0.8892, 0.3402, 0.6025], ["O", 0.5536, 0.6681, 0.687], ["O", 0.3246, 0.7632, 0.7877], ["Sr", 0.9803, 0.1449, 0.941], ["O", 0.6186, 0.0155, 0.7576], ["In", 0.0309, 0.5068, 0.9314], ["O", 0.0184, 0.0256, 0.551], ["O", 0.8819, 0.6757, 0.6567], ["Sr", 0.4395, 0.9054, 0.6415], ["O", 0.8412, 0.6873, 0.5522], ["Sr", 0.1188, 0.2981, 0.7552], ["Sr", 0.4724, 0.7636, 0.8284], ["Sr", 0.4964, 0.6814, 0.7616], ["O", 0.0387, 0.998, 0.9686], ["O", 0.6552, 0.3347, 0.9685], ["O", 0.4965, 0.4838, 0.9692], ["Sr", 0.6705, 0.0373, 0.5814], ["Sr", 0.4522, 0.2476, 0.5726], ["O", 0.3592, 0.7302, 0.7296], ["In", 0.9729, 0.8661, 0.7487], ["Sr", 0.4105, 0.9952, 0.7294], ["O", 0.389, 0.4258, 0.7477], ["O", 0.9213, 0.2442, 0.7877], ["Sr", 0.3232, 0.4713, 0.9407], ["O", 0.9443, 0.5404, 0.7818], ["O", 0.5022, 0.4919, 0.552], ["O", 0.518, 0.9569, 0.6891], ["O", 0.93, 0.3813, 0.6645], ["Sr", 0.1002, 0.6952, 0.8135], ["O", 0.1626, 0.8535, 0.5504], ["Sr", 0.6746, 0.2825, 0.6272], ["Sr", 0.7618, 0.2932, 0.8143], ["Sr", 0.693, 0.8694, 0.9151], ["O", 0.0322, 0.0946, 0.8413], ["O", 0.4751, 0.991, 0.9679], ["O", 0.0156, 0.493, 0.5522], ["Sr", 0.0907, 0.0527, 0.6946], ["Sr", 0.7759, 0.3193, 0.7544], ["In", 0.015, 0.3115, 0.5755], ["O", 0.4875, 0.0181, 0.5521], ["In", 0.0035, 0.8358, 0.6318], ["O", 0.3202, 0.6577, 0.9689], ["In", 0.0084, 0.8679, 0.5735], ["O", 0.5678, 0.4546, 0.6062], ["O", 0.2227, 0.3141, 0.6892], ["Sr", 0.8539, 0.8508, 0.8574], ["O", 0.1991, 0.6042, 0.8466], ["Sr", 0.6335, 0.5861, 0.6498], ["O", 0.3387, 0.6717, 0.5523], ["O", 0.4247, 0.0981, 0.6099], ["In", 0.4725, 0.9874, 0.787], ["Sr", 0.4729, 0.4144, 0.7062], ["O", 0.4544, 0.6816, 0.9192], ["O", 0.112, 0.0312, 0.6491], ["Sr", 0.6866, 0.524, 0.9415], ["Sr", 0.9528, 0.5276, 0.8707], ["O", 0.8924, 0.0994, 0.6845], ["Sr", 0.7714, 0.6279, 0.7964], ["O", 0.2473, 0.2831, 0.7944], ["O", 0.1541, 0.315, 0.97], ["Sr", 0.001, 0.2037, 0.8809], ["O", 0.1833, 0.7244, 0.9226], ["O", 0.669, 0.8407, 0.9653], ["O", 0.0632, 0.7492, 0.6013], ["O", 0.3438, 0.0684, 0.7727], ["Sr", 0.7183, 0.9191, 0.7132], ["Sr", 0.091, 0.3305, 0.8228], ["Sr", 0.6591, 0.1712, 0.9374], ["Sr", 0.0038, 0.6218, 0.6889], ["O", 0.8469, 0.1746, 0.5513], ["O", 0.2279, 0.6873, 0.6677], ["Sr", 0.0366, 0.8362, 0.9352], ["In", 0.396, 0.8181, 0.9405], ["O", 0.8941, 0.6576, 0.84], ["Sr", 0.6636, 0.6894, 0.5816], ["O", 0.6358, 0.754, 0.8018]]}, "structure_after_r2scan": {"lattice_angstrom": [[9.228, 5.328, 0.0], [-9.228, 5.328, 0.0], [0.0, 0.0, 52.668]], "sites_fractional": [["Si", 0.0048, 0.4992, 0.5217], ["Si", 0.1629, 0.8352, 0.52], ["Si", 0.9993, 0.002, 0.5206], ["Si", 0.1703, 0.3369, 0.5203], ["Si", 0.3357, 0.6689, 0.5221], ["Si", 0.3322, 0.1661, 0.5116], ["Si", 0.4983, 0.5002, 0.5211], ["Si", 0.666, 0.8378, 0.5218], ["Si", 0.5002, 0.0024, 0.5214], ["Si", 0.6699, 0.3317, 0.5214], ["Si", 0.8328, 0.6687, 0.5206], ["Si", 0.8352, 0.1669, 0.52], ["C", 0.1676, 0.6689, 0.5094], ["C", 0.3327, 0.999, 0.5077], ["C", 0.1658, 0.168, 0.5078], ["C", 0.3346, 0.502, 0.5085], ["C", 0.4997, 0.8359, 0.509], ["C", 0.5019, 0.3337, 0.5085], ["C", 0.6656, 0.6677, 0.5094], ["C", 0.8339, 0.0005, 0.5084], ["C", 0.6675, 0.1666, 0.5086], ["C", 0.8356, 0.5012, 0.5097], ["C", 0.9978, 0.8348, 0.5082], ["C", 0.0024, 0.3338, 0.5084], ["Si", 0.1665, 0.6665, 0.4733], ["Si", 0.3335, 0.9987, 0.4716], ["Si", 0.1654, 0.1669, 0.4715], ["Si", 0.3336, 0.5013, 0.4729], ["Si", 0.5004, 0.8339, 0.4733], ["Si", 0.5012, 0.3343, 0.4719], ["Si", 0.6661, 0.6674, 0.4732], ["Si", 0.8327, 0.9992, 0.4728], ["Si", 0.6672, 0.1663, 0.4729], ["Si", 0.8344, 0.5, 0.4733], ["Si", 0.9985, 0.8328, 0.4726], ["Si", 0.0006, 0.334, 0.4728], ["C", 0.1667, 0.5, 0.4607], ["C", 0.3333, 0.8333, 0.4607], ["C", 0.1667, 1.0, 0.4607], ["C", 0.3333, 0.3333, 0.4607], ["C", 0.5, 0.6667, 0.4607], ["C", 0.5, 0.1667, 0.4607], ["C", 0.6667, 0.5, 0.4607], ["C", 0.8333, 0.8333, 0.4607], ["C", 0.6667, 1.0, 0.4607], ["C", 0.8333, 0.3333, 0.4607], ["C", 0.0, 0.6667, 0.4607], ["C", 0.0, 0.1667, 0.4607], ["Si", 0.1667, 0.5, 0.4247], ["Si", 0.3333, 0.8333, 0.4247], ["Si", 0.1667, 1.0, 0.4247], ["Si", 0.3333, 0.3333, 0.4247], ["Si", 0.5, 0.6667, 0.4247], ["Si", 0.5, 0.1667, 0.4247], ["Si", 0.6667, 0.5, 0.4247], ["Si", 0.8333, 0.8333, 0.4247], ["Si", 0.6667, 1.0, 0.4247], ["Si", 0.8333, 0.3333, 0.4247], ["Si", 0.0, 0.6667, 0.4247], ["Si", 0.0, 0.1667, 0.4247], ["C", 0.1667, 0.6667, 0.4127], ["C", 0.3333, 0.0, 0.4127], ["C", 0.1667, 0.1667, 0.4127], ["C", 0.3333, 0.5, 0.4127], ["C", 0.5, 0.8333, 0.4127], ["C", 0.5, 0.3333, 0.4127], ["C", 0.6667, 0.6667, 0.4127], ["C", 0.8333, 0.0, 0.4127], ["C", 0.6667, 0.1667, 0.4127], ["C", 0.8333, 0.5, 0.4127], ["C", 0.0, 0.8333, 0.4127], ["C", 0.0, 0.3333, 0.4127], ["Si", 0.1667, 0.6667, 0.3769], ["Si", 0.3333, 0.0, 0.3769], ["Si", 0.1667, 0.1667, 0.3769], ["Si", 0.3333, 0.5, 0.3769], ["Si", 0.5, 0.8333, 0.3769], ["Si", 0.5, 0.3333, 0.3769], ["Si", 0.6667, 0.6667, 0.3769], ["Si", 0.8333, 0.0, 0.3769], ["Si", 0.6667, 0.1667, 0.3769], ["Si", 0.8333, 0.5, 0.3769], ["Si", 0.0, 0.8333, 0.3769], ["Si", 0.0, 0.3333, 0.3769], ["C", 1.0, 0.5, 0.3651], ["C", 0.1667, 0.8333, 0.3651], ["C", 0.0, 0.0, 0.3651], ["C", 0.1667, 0.3333, 0.3651], ["C", 0.3333, 0.6667, 0.3651], ["C", 0.3333, 0.1667, 0.3651], ["C", 0.5, 0.5, 0.3651], ["C", 0.6667, 0.8333, 0.3651], ["C", 0.5, 1.0, 0.3651], ["C", 0.6667, 0.3333, 0.3651], ["C", 0.8333, 0.6667, 0.3651], ["C", 0.8333, 0.1667, 0.3651], ["Si", 1.0, 0.5, 0.3291], ["Si", 0.1667, 0.8333, 0.3291], ["Si", 0.0, 0.0, 0.3291], ["Si", 0.1667, 0.3333, 0.3291], ["Si", 0.3333, 0.6667, 0.3291], ["Si", 0.3333, 0.1667, 0.3291], ["Si", 0.5, 0.5, 0.3291], ["Si", 0.6667, 0.8333, 0.3291], ["Si", 0.5, 1.0, 0.3291], ["Si", 0.6667, 0.3333, 0.3291], ["Si", 0.8333, 0.6667, 0.3291], ["Si", 0.8333, 0.1667, 0.3291], ["C", 0.1667, 0.6667, 0.3171], ["C", 0.3333, 0.0, 0.3171], ["C", 0.1667, 0.1667, 0.3171], ["C", 0.3333, 0.5, 0.3171], ["C", 0.5, 0.8333, 0.3171], ["C", 0.5, 0.3333, 0.3171], ["C", 0.6667, 0.6667, 0.3171], ["C", 0.8333, 0.0, 0.3171], ["C", 0.6667, 0.1667, 0.3171], ["C", 0.8333, 0.5, 0.3171], ["C", 0.0, 0.8333, 0.3171], ["C", 0.0, 0.3333, 0.3171], ["H", 0.1667, 0.6667, 0.2968], ["H", 0.3333, 0.0, 0.2968], ["H", 0.1667, 0.1667, 0.2968], ["H", 0.3333, 0.5, 0.2968], ["H", 0.5, 0.8333, 0.2968], ["H", 0.5, 0.3333, 0.2968], ["H", 0.6667, 0.6667, 0.2968], ["H", 0.8333, 0.0, 0.2968], ["H", 0.6667, 0.1667, 0.2968], ["H", 0.8333, 0.5, 0.2968], ["H", 0.0, 0.8333, 0.2968], ["H", 0.0, 0.3333, 0.2968], ["Si", 0.9954, 0.4967, 0.9991], ["Si", 0.163, 0.8284, 0.0073], ["Si", 0.0074, 0.9965, 0.999], ["Si", 0.1615, 0.3299, 0.0002], ["Si", 0.3339, 0.6627, 0.9994], ["Si", 0.3325, 0.1683, 0.0069], ["Si", 0.5001, 0.4985, 0.999], ["Si", 0.6696, 0.8348, 0.996], ["Si", 0.4969, 0.9926, 0.9981], ["Si", 0.6638, 0.3262, 0.9989], ["Si", 0.8322, 0.6636, 0.9987], ["Si", 0.8319, 0.167, 0.9988], ["C", 0.1664, 0.6636, 0.0119], ["C", 0.3322, 0.9984, 0.0117], ["C", 0.1655, 0.165, 0.0129], ["C", 0.332, 0.4964, 0.0116], ["C", 0.5002, 0.8306, 0.0108], ["C", 0.5008, 0.3322, 0.0123], ["C", 0.6668, 0.6668, 0.0106], ["C", 0.8381, 0.9998, 0.01], ["C", 0.6616, 0.1599, 0.0114], ["C", 0.8295, 0.4962, 0.0114], ["C", 0.9973, 0.8287, 0.0127], ["C", 0.9976, 0.3332, 0.0121], ["Si", 0.1662, 0.6651, 0.0483], ["Si", 0.3342, 0.0, 0.049], ["Si", 0.1657, 0.167, 0.0486], ["Si", 0.3338, 0.5001, 0.0473], ["Si", 0.5017, 0.8331, 0.0468], ["Si", 0.5008, 0.3343, 0.0483], ["Si", 0.6664, 0.6671, 0.0466], ["Si", 0.8339, 0.9998, 0.0464], ["Si", 0.6663, 0.165, 0.0471], ["Si", 0.832, 0.4985, 0.0471], ["Si", 0.9979, 0.8319, 0.0486], ["Si", 0.9989, 0.3334, 0.0474], ["C", 0.1667, 0.5, 0.0597], ["C", 0.3333, 0.8333, 0.0597], ["C", 0.1667, 1.0, 0.0597], ["C", 0.3333, 0.3333, 0.0597], ["C", 0.5, 0.6667, 0.0597], ["C", 0.5, 0.1667, 0.0597], ["C", 0.6667, 0.5, 0.0597], ["C", 0.8333, 0.8333, 0.0597], ["C", 0.6667, 1.0, 0.0597], ["C", 0.8333, 0.3333, 0.0597], ["C", 0.0, 0.6667, 0.0597], ["C", 0.0, 0.1667, 0.0597], ["Si", 0.1667, 0.5, 0.0956], ["Si", 0.3333, 0.8333, 0.0956], ["Si", 0.1667, 1.0, 0.0956], ["Si", 0.3333, 0.3333, 0.0956], ["Si", 0.5, 0.6667, 0.0956], ["Si", 0.5, 0.1667, 0.0956], ["Si", 0.6667, 0.5, 0.0956], ["Si", 0.8333, 0.8333, 0.0956], ["Si", 0.6667, 1.0, 0.0956], ["Si", 0.8333, 0.3333, 0.0956], ["Si", 0.0, 0.6667, 0.0956], ["Si", 0.0, 0.1667, 0.0956], ["C", 0.1667, 0.6667, 0.1076], ["C", 0.3333, 0.0, 0.1076], ["C", 0.1667, 0.1667, 0.1076], ["C", 0.3333, 0.5, 0.1076], ["C", 0.5, 0.8333, 0.1076], ["C", 0.5, 0.3333, 0.1076], ["C", 0.6667, 0.6667, 0.1076], ["C", 0.8333, 0.0, 0.1076], ["C", 0.6667, 0.1667, 0.1076], ["C", 0.8333, 0.5, 0.1076], ["C", 0.0, 0.8333, 0.1076], ["C", 0.0, 0.3333, 0.1076], ["Si", 0.1667, 0.6667, 0.1434], ["Si", 0.3333, 0.0, 0.1434], ["Si", 0.1667, 0.1667, 0.1434], ["Si", 0.3333, 0.5, 0.1434], ["Si", 0.5, 0.8333, 0.1434], ["Si", 0.5, 0.3333, 0.1434], ["Si", 0.6667, 0.6667, 0.1434], ["Si", 0.8333, 0.0, 0.1434], ["Si", 0.6667, 0.1667, 0.1434], ["Si", 0.8333, 0.5, 0.1434], ["Si", 0.0, 0.8333, 0.1434], ["Si", 0.0, 0.3333, 0.1434], ["C", 1.0, 0.5, 0.1553], ["C", 0.1667, 0.8333, 0.1553], ["C", 0.0, 0.0, 0.1553], ["C", 0.1667, 0.3333, 0.1553], ["C", 0.3333, 0.6667, 0.1553], ["C", 0.3333, 0.1667, 0.1553], ["C", 0.5, 0.5, 0.1553], ["C", 0.6667, 0.8333, 0.1553], ["C", 0.5, 1.0, 0.1553], ["C", 0.6667, 0.3333, 0.1553], ["C", 0.8333, 0.6667, 0.1553], ["C", 0.8333, 0.1667, 0.1553], ["Si", 1.0, 0.5, 0.1912], ["Si", 0.1667, 0.8333, 0.1912], ["Si", 0.0, 0.0, 0.1912], ["Si", 0.1667, 0.3333, 0.1912], ["Si", 0.3333, 0.6667, 0.1912], ["Si", 0.3333, 0.1667, 0.1912], ["Si", 0.5, 0.5, 0.1912], ["Si", 0.6667, 0.8333, 0.1912], ["Si", 0.5, 1.0, 0.1912], ["Si", 0.6667, 0.3333, 0.1912], ["Si", 0.8333, 0.6667, 0.1912], ["Si", 0.8333, 0.1667, 0.1912], ["C", 0.1667, 0.6667, 0.2032], ["C", 0.3333, 0.0, 0.2032], ["C", 0.1667, 0.1667, 0.2032], ["C", 0.3333, 0.5, 0.2032], ["C", 0.5, 0.8333, 0.2032], ["C", 0.5, 0.3333, 0.2032], ["C", 0.6667, 0.6667, 0.2032], ["C", 0.8333, 0.0, 0.2032], ["C", 0.6667, 0.1667, 0.2032], ["C", 0.8333, 0.5, 0.2032], ["C", 0.0, 0.8333, 0.2032], ["C", 0.0, 0.3333, 0.2032], ["H", 0.1667, 0.6667, 0.2235], ["H", 0.3333, 0.0, 0.2235], ["H", 0.1667, 0.1667, 0.2235], ["H", 0.3333, 0.5, 0.2235], ["H", 0.5, 0.8333, 0.2235], ["H", 0.5, 0.3333, 0.2235], ["H", 0.6667, 0.6667, 0.2235], ["H", 0.8333, 0.0, 0.2235], ["H", 0.6667, 0.1667, 0.2235], ["H", 0.8333, 0.5, 0.2235], ["H", 0.0, 0.8333, 0.2235], ["H", 0.0, 0.3333, 0.2235], ["O", 0.1316, 0.3015, 0.6079], ["O", 0.9738, 0.9991, 0.7372], ["Sr", 0.2992, 0.8197, 0.5814], ["O", 0.6073, 0.7903, 0.8685], ["Sr", 0.3255, 0.6889, 0.8856], ["O", 0.6668, 0.8482, 0.5524], ["O", 0.5417, 0.9698, 0.823], ["In", 0.0367, 0.2746, 0.6924], ["O", 0.661, 0.3276, 0.5519], ["O", 0.5874, 0.2038, 0.7193], ["Sr", 0.6791, 0.1556, 0.681], ["O", 0.6588, 0.0418, 0.6319], ["O", 0.0969, 0.3518, 0.9139], ["O", 0.1765, 0.3285, 0.5511], ["Sr", 0.6317, 0.0247, 0.8715], ["O", 0.3485, 0.6776, 0.6122], ["O", 0.9744, 0.8093, 0.7873], ["Sr", 0.3018, 0.206, 0.6375], ["O", 0.8264, 0.1775, 0.9685], ["In", 0.4112, 0.2327, 0.7744], ["Sr", 0.3343, 0.4952, 0.5839], ["O", 0.0065, 0.3681, 0.725], ["O", 0.4624, 0.944, 0.9089], ["Sr", 0.1308, 0.6004, 0.7505], ["Sr", 0.1609, 0.9884, 0.8121], ["O", 0.8237, 0.4211, 0.9149], ["In", 0.3847, 0.669, 0.6919], ["O", 0.728, 0.7074, 0.7466], ["O", 0.5365, 0.297, 0.6617], ["Sr", 0.8434, 0.4941, 0.5795], ["O", 0.7883, 0.0761, 0.9087], ["O", 0.8525, 0.6798, 0.9682], ["O", 0.0743, 0.7607, 0.7221], ["O", 0.6144, 0.3011, 0.787], ["Sr", 0.9049, 0.1, 0.6365], ["O", 0.0001, 0.5151, 0.969], ["O", 0.9303, 0.8814, 0.9051], ["Sr", 0.7919, 0.9146, 0.783], ["O", 0.8643, 0.2312, 0.8529], ["O", 0.8663, 0.8554, 0.6041], ["Sr", 0.1012, 0.499, 0.6304], ["O", 0.8651, 0.3072, 0.6012], ["O", 0.5412, 0.6112, 0.6874], ["O", 0.3133, 0.695, 0.7885], ["Sr", 0.9654, 0.1197, 0.9435], ["O", 0.6125, 0.9656, 0.758], ["In", 0.0175, 0.4696, 0.9325], ["O", 0.0134, 0.0197, 0.5513], ["O", 0.8761, 0.6235, 0.6538], ["Sr", 0.4165, 0.8699, 0.6427], ["O", 0.8374, 0.6777, 0.5522], ["Sr", 0.1041, 0.2315, 0.7563], ["Sr", 0.4635, 0.6975, 0.8296], ["Sr", 0.4793, 0.6053, 0.7617], ["O", 0.0469, 0.9918, 0.9695], ["O", 0.6467, 0.3157, 0.9687], ["O", 0.5019, 0.4826, 0.9687], ["Sr", 0.6646, 0.0287, 0.5813], ["Sr", 0.4328, 0.2308, 0.5713], ["O", 0.3624, 0.6837, 0.7302], ["In", 0.9529, 0.8007, 0.7482], ["Sr", 0.4131, 0.9513, 0.7282], ["O", 0.3736, 0.35, 0.7474], ["O", 0.9155, 0.175, 0.789], ["Sr", 0.3171, 0.4532, 0.9414], ["O", 0.9377, 0.4783, 0.7817], ["O", 0.4942, 0.4823, 0.5516], ["O", 0.5081, 0.9011, 0.6886], ["O", 0.9405, 0.3379, 0.6644], ["Sr", 0.0916, 0.6259, 0.8143], ["O", 0.1639, 0.8572, 0.5505], ["Sr", 0.6383, 0.2534, 0.6245], ["Sr", 0.7505, 0.2215, 0.8131], ["Sr", 0.6874, 0.828, 0.9179], ["O", 0.0274, 0.0334, 0.8438], ["O", 0.464, 0.9786, 0.9676], ["O", 0.0117, 0.4865, 0.5527], ["Sr", 0.0659, 0.9918, 0.6942], ["Sr", 0.7693, 0.2623, 0.753], ["In", 0.0061, 0.297, 0.5746], ["O", 0.485, 0.0111, 0.552], ["In", 0.9816, 0.7996, 0.6308], ["O", 0.3187, 0.6485, 0.9689], ["In", 0.0016, 0.8583, 0.5732], ["O", 0.5535, 0.4365, 0.6055], ["O", 0.2166, 0.2511, 0.6863], ["Sr", 0.8476, 0.7939, 0.86], ["O", 0.1891, 0.5405, 0.8476], ["Sr", 0.6237, 0.5463, 0.6497], ["O", 0.3383, 0.666, 0.5525], ["O", 0.3999, 0.0753, 0.6082], ["In", 0.4578, 0.9179, 0.7867], ["Sr", 0.47, 0.354, 0.7053], ["O", 0.441, 0.6634, 0.9198], ["O", 0.0882, 0.9902, 0.649], ["Sr", 0.6916, 0.5016, 0.9419], ["Sr", 0.9403, 0.4601, 0.8719], ["O", 0.8736, 0.0559, 0.6856], ["Sr", 0.7634, 0.5647, 0.7978], ["O", 0.2388, 0.2196, 0.7962], ["O", 0.1453, 0.3048, 0.9703], ["Sr", 0.9908, 0.1435, 0.8831], ["O", 0.1643, 0.6867, 0.9215], ["O", 0.674, 0.8466, 0.9656], ["O", 0.0495, 0.7292, 0.5997], ["O", 0.3329, 0.0043, 0.7729], ["Sr", 0.7014, 0.8673, 0.7152], ["Sr", 0.0823, 0.2657, 0.8244], ["Sr", 0.6537, 0.1519, 0.9364], ["Sr", 0.99, 0.5669, 0.6881], ["O", 0.8366, 0.166, 0.5509], ["O", 0.2186, 0.6428, 0.6686], ["Sr", 0.0455, 0.8225, 0.9376], ["In", 0.3825, 0.8015, 0.94], ["O", 0.8915, 0.6024, 0.8413], ["Sr", 0.6547, 0.6742, 0.5802], ["O", 0.6188, 0.6817, 0.8017]]}, "definitions": "The barrier for holes is the channel's valence edge less the insulator's, and that for electrons is the insulator's conduction edge less the channel's. By our own rule, the glass's valence edge passes over one filled level for every 20 anions, which in oxides usually puts it 0.2 to 0.7 eV under the highest, and with nitrogen can put it further. Its conduction edge passes over up to as many empty levels that are spread over fewer than ten atoms.", "run_times": ["r²SCAN and HSE06 on the channel's crystal (8 atoms): 8 s on 16 vCPUs (Intel Xeon).", "melt, quench and vibrations of the glass with PET-MAD, 6 runs (105 atoms): 1,343 to 1,668 s each on 4 vCPUs (AMD EPYC).", "r²SCAN relaxation of the glass in the DFT code, 6 runs (105 atoms): 202 to 889 s each on 16 vCPUs (AMD EPYC, Intel Xeon).", "levels of the glass in the DFT code, once with HSE06 and twice with dielectric-dependent PBE0, 6 runs (105 atoms): 339 to 580 s each on 16 vCPUs (AMD EPYC, Intel Xeon).", "melt and quench of the insulator on the channel with PET-MAD, 10 runs (285 atoms): 928 to 1,990 s each on 16 vCPUs (AMD EPYC).", "r²SCAN relaxation of the stack in the DFT code, 10 runs (381 atoms): 264 to 814 s each on 16 vCPUs (AMD EPYC, Intel Xeon)."]}